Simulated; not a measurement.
{"formula": "FeRh3", "space_group": "I4/mmm", "property": "electric field gradients and quadrupole couplings", "method": {"name": "r²SCAN", "program": "dft", "known_error": "In our tests on 74 crystals, none a known magnet or with a U, 83 quadrupole couplings lay typically 10% from the measured ones, but small ones can be far off, and in four salts with nearly degenerate d orbitals Fe's Mössbauer splittings were mostly 1.6 to 3 times too large."}, "notes": ["The gradients are for atoms at rest. Vzz is the tensor's principal value of largest size. A site's number counts its element's sites in the structure's order.", "The gradients are those of the magnetic state, whose order, uneven filling of the orbitals or slight distortion can give a site a gradient or an asymmetry that the structure's symmetry forbids. Where it makes a site's atoms differ, the largest is given.", "The remaining notes are on the crystal's structure and ground state.", "r²SCAN puts the magnetic metals Cr, Fe and Co too low in energy beside many of their compounds, so one that has been made can seem unstable, most of all where that element is among its competing phases.", "r²SCAN can give a metal moments that are too large, or that the real one lacks, and can choose the wrong order."], "caution": "Some of these results are doubtful; see the notes after them.", "structure": {"cell": {"a": 3.779, "c": 15.119}, "sites": [["Fe", "4e", 0, 0, 0.1239], ["Rh", "4c", 0, 0.5, 0], ["Rh", "4d", 0, 0.5, 0.25], ["Rh", "4e", 0, 0, 0.3744]], "relaxed_in": "r²SCAN", "starting_structure": "a calculated one from the Alexandria database"}, "values": {"sites": {"Fe": {"Vzz_1e21_V_per_m2": -0.33, "asymmetry": 0.0, "Vzz_axis": "along c"}, "Rh1": {"Vzz_1e21_V_per_m2": -0.53, "asymmetry": 0.49}, "Rh2": {"Vzz_1e21_V_per_m2": 1.02, "asymmetry": 0.0}, "Rh3": {"Vzz_1e21_V_per_m2": -0.07, "asymmetry": 0.0}}}, "ground_state": {"method": "r²SCAN", "program": "dft", "energy_above_hull_meV_per_atom": 23, "magnetic_order": "antiferromagnetic"}, "notes_on_the_results": {"notes": ["By Löwdin's projections, Fe's d orbitals hold 6.41 electrons, and dxy + dx²−y² − (dxz + dyz)/2 − dz² is −0.02, with z along the axis of Vzz. These counts move charge from anions to cations, so they compare only between sites with like neighbours, and to about 0.03 electron. A positive imbalance makes Vzz more positive, but uneven p orbitals, which aren't counted, often outweigh it.", "At Rh1, Rh2 and Rh3, a coarser mesh of k-points may change the gradient by up to a quarter, or by 0.04 × 10²¹ V/m² where it is small."]}, "run_times": {"this_property": ["r²SCAN single point with electric field gradients, 2 runs (16 atoms, spin-polarised): 22 s (392 k-points) and 38 s (864 k-points) on 16 vCPUs (AMD EPYC).", "r²SCAN single point (16 atoms, 392 k-points, spin-polarised): 35 s on 16 vCPUs (AMD EPYC).", "Together these used 25 vCPU-minutes."]}}